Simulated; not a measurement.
{"formula": "Zn2Sn2SbP3", "space_group": "C2", "property": "dielectric response", "method": {"name": "r²SCAN perturbation theory for the field, and r²SCAN+rVV10 finite displacements for the vibrations, at 0 K", "program": "dft", "known_error": "In our tests against measurements, in r²SCAN, electronic permittivities of main-group and closed-shell compounds were typically 4% too high (65 crystals), and static ones under 20 were 4% off (85, mostly measured at room temperature)."}, "notes": ["In our tests on crystals that have gaps under 1.5 eV and no Pb or Bi, the electronic permittivity was up to 40% off.", "The indices and the reflectance, at normal incidence, hold well below the gap and above the vibrations, and the polarisability is by Clausius and Mossotti's relation. A single permittivity is a mean over directions, and the single index and the reflectance follow from the mean electronic permittivity. The principal indices are listed lowest first, and the birefringence is their spread.", "Tensors have x along a and y in the plane of a and b, and a Born tensor is that of the atom at its site's listed position, with a row for each direction of the field. An element's sites are numbered in the structure's order.", "The listed frequencies are harmonic, at Γ and transverse, with each degenerate set given once. Stability away from Γ wasn't calculated.", "The static permittivity is for a cell that keeps its shape, so it leaves out any part from a piezoelectric strain.", "The values leave out spin–orbit coupling.", "The remaining notes are on the crystal's structure and ground state.", "Without spin–orbit coupling, a narrow gap in r²SCAN+rVV10 of a compound of Sb, Te, Hg or Tl can be too wide as well as too narrow."], "caution": "Some of these results are doubtful; see the notes after them.", "values": {"static_permittivity": 14.5, "electronic_permittivity": 12.3, "ionic_permittivity": 2.13, "refractive_index": 3.51, "principal_refractive_indices": [3.417, 3.5, 3.616], "birefringence": 0.199, "reflectance_below_the_gap": 0.31, "electronic_polarisability_Å3_per_formula_unit": 36.7, "static_permittivity_tensor": [[15.2, 0, -0.3], [0, 14.4, 0], [-0.3, 0, 13.8]], "electronic_permittivity_tensor": [[13.0, 0, -0.4], [0, 12.3, 0], [-0.4, 0, 11.8]], "born_charges_e": [{"site": "Zn", "mean": 1.72, "tensor": [[1.73, 0.02, -0.07], [-0.04, 1.71, 0.15], [-0.01, -0.2, 1.71]]}, {"site": "Sn", "mean": 2.4, "tensor": [[2.5, -0.16, 0.12], [0.14, 2.38, -0.44], [-0.03, 0.2, 2.33]]}, {"site": "Sb", "mean": -1.36, "tensor": [[-1.74, 0, 0.23], [0, -1.14, 0], [0.1, 0, -1.21]]}, {"site": "P1", "mean": -2.42, "tensor": [[-2.88, 0, -0.18], [0, -2.1, 0], [0.06, 0, -2.28]]}, {"site": "P2", "mean": -2.23, "tensor": [[-1.91, -0.07, -0.08], [-0.03, -2.48, 0.03], [-0.04, -0.06, -2.3]]}], "infrared_active_frequencies_cm-1": [69, 71, 92, 96, 97, 107, 165, 170, 194, 194, 196, 197, 298, 301, 305, 311, 314, 315, 332, 337, 339], "permittivity_that_each_adds": [0.01, 0.01, 0.02, 0.0, 0.03, 0.01, 0.0, 0.03, 0.02, 0.08, 0.03, 0.14, 0.12, 0.12, 0.32, 0.31, 0.48, 0.1, 0.1, 0.08, 0.11], "other_optical_frequencies_cm-1": [], "highest_polar_longitudinal_frequency_cm-1": 347}, "structure": {"cell": {"a": 12.957, "b": 5.784, "c": 5.799, "beta": 116.56}, "sites": [["Zn", "4c", 0.1353, 0, 0.8619], ["Sn", "4c", 0.1284, 0.5349, 0.3912], ["Sb", "2a", 0, 0.2332, 0], ["P", "2b", 0, 0.7947, 0.5], ["P", "4c", 0.25, 0.2703, 0.7678]], "relaxed_in": "r²SCAN+rVV10", "starting_structure": "a calculated one from the Open Quantum Materials Database"}, "ground_state": {"method": "r²SCAN+rVV10", "program": "dft", "energy_above_hull_meV_per_atom": 32, "magnetic_order": "none"}, "notes_on_the_results": {"notes": ["The least direct gap is only 0.68 eV in r²SCAN, whose gaps are usually too narrow, so the electronic permittivity and the figures that follow from it may be too large. In our tests r²SCAN's ε∞ was 7% above measurement in GaAs, but 29% in Cu₂O, whose band edge has d states.", "Of the 2.13 that the ions add to the mean permittivity, 0.48 comes from the vibration at 314 cm⁻¹ (kinetic energy 81% P and 12% Zn), 0.32 from that at 305 cm⁻¹ (79% P and 20% Zn) and 0.31 from that at 311 cm⁻¹ (80% P and 13% Sn). The lowest vibration that adds 0.1 or more is at 197 cm⁻¹ (47% Sb, 38% Zn and 14% Sn), and adds 0.14. The polar vibrations' mean frequency, weighted by what each adds and taken over inverse squares, is 281 cm⁻¹. That leaves out those under 170 cm⁻¹, which together add only 0.08.", "The lowest optical vibration's kinetic energy is 40% Sn, 29% Zn and 22% Sb, and the highest one's 87% P."]}, "run_times": {"this_property": ["r²SCAN+rVV10 finite-difference Γ-point phonons with their ground state (8 atoms, 200 k-points): 2.0 min on 16 vCPUs (AMD EPYC).", "r²SCAN DFPT permittivity and Born charges with their ground state (8 atoms, 200 k-points, further k-points of its own for the field's response): 2.5 min on 16 vCPUs (AMD EPYC).", "Together these used 71 vCPU-minutes."]}}